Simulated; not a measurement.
{"formula": "VCrCoPt", "space_group": "Pmmm", "property": "magnetic moments under pressure", "method": {"name": "r²SCAN, from cells of slightly less and more volume with the shape and atoms relaxed, at 0 K", "program": "dft", "known_error": "In our tests of r²SCAN on three strongly magnetic metals, the net moment's fall with pressure was within 12% of the measured one in two of them, but three times too small in YFe₂, and in 29 crystals whose d ln m/d ln V was 1 or more, another meta-GGA found no magnetic order in half, and typically differed by a factor of two in the rest."}, "notes": ["r²SCAN can give V, Cr or Mn moments that are too large, or that the real metal lacks, and may then make it far too soft. In one test, on ten metals in which a third or more of the atoms were of those elements and had at least 1 μB, three bulk moduli were 24 to 43% below the measured ones, and the rest within 18%.", "The values leave out spin–orbit coupling.", "The remaining notes are on the crystal's structure and ground state.", "r²SCAN puts the magnetic metals Cr, Fe and Co too low in energy beside many of their compounds, so one that has been made can seem unstable, most of all where that element is among its competing phases.", "r²SCAN can give a metal moments that are too large, or that the real one lacks, and can choose the wrong order."], "values": {"log_moment_slope_with_log_volume": 2.25, "hydrostatic_bulk_modulus_GPa": 136}, "structure": {"cell": {"a": 3.788, "b": 3.848, "c": 3.665}, "sites": [["V", "1a", 0, 0, 0], ["Cr", "1f", 0.5, 0.5, 0], ["Co", "1d", 0.5, 0, 0.5], ["Pt", "1g", 0, 0.5, 0.5]], "relaxed_in": "r²SCAN", "starting_structure": "a calculated one from the Alexandria database"}, "ground_state": {"method": "r²SCAN", "program": "dft", "energy_above_hull_meV_per_atom": 115, "magnetic_order": "ferrimagnetic"}, "notes_on_the_results": {"notes": ["With 2% less and more volume (steps of 0.02 in ln V), and the shape and atoms relaxed, in the same magnetic order, the pressure changes by +2.72 and −2.73 GPa, which is a bulk modulus of 136 GPa. Each 1% of volume changes a by 0.49%, b by 0.48% and c by 0.03%.", "The integral of the spin density's size, which is 1.58 μB per atom, changes by −4.87% when squeezed and by +4.13% when stretched, so d ln m/d ln V is 2.25. The net moment changes by −0.162 and +0.115 μB per formula unit."]}, "run_times": {"this_property": ["r²SCAN relaxation in a fixed cell, 8 runs (4 atoms, 4,004 k-points, spin-polarised, 1 step): 17 to 40 s each on 16 vCPUs (Intel Xeon), summing to 3.5 min."]}}